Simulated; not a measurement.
{"formula": "Y3Rh", "space_group": "Pnma", "property": "relaxed structure and formation energy", "method": {"name": "r²SCAN", "program": "dft", "known_error": "On alloys and other crystals with few anions or none in our tests, it missed measured formation enthalpies by 0.05 eV per atom and volumes by 1.5% on average. Its competing phases and elements may have used any of our builds. Put on one zero, their energies agreed within 0.13 meV per atom in nine of ten, but about one magnetic run in fifty ended in another state."}, "notes": ["A learned potential took the relaxation's first steps, and DFT finished it. No distortion of lower symmetry was looked for, except any that an order of spins or orbitals brings, so the crystal may be unstable against one.", "The hull is built from a list of measured and predicted phases of these elements, in the same method. Most of those were relaxed by a learned potential and then loosely by DFT, which in a few left the potential's cell as it was.", "In our tests the cohesive energies of 22 transition metals missed by 0.4 eV per atom on average, and a compound carries its elements' errors in proportion.", "The states at the Fermi level are averaged over about 0.1 eV.", "A label such as Y1 counts that element's sites, in the structure's order.", "The formation energy is relative to hcp Y (ferromagnetic in r²SCAN, unlike the real metal; the moments lower that metal by about 40 meV per Y atom) and fcc Rh."], "caution": "Some of these results are doubtful; see the notes after them.", "values": {"formation_energy_eV_per_atom": -0.52, "energy_above_hull_meV_per_atom": 0, "cohesive_energy_eV_per_atom": 4.97, "band_gap_eV": 0.0, "states_at_fermi_level_per_eV_per_atom": 0.91, "unenhanced_sommerfeld_coefficient_mJ_per_K2_per_mol_of_atoms": 2.15, "density_g_per_cm3": 5.63, "volume_Å3_per_atom": 27.26, "magnetic_order": "ferromagnetic", "kind_of_order_is_decided_in_this_method": true, "net_moment_μB_per_formula_unit": 0.54, "dimensions_of_bonding": 3, "is_polar": false, "nearest_neighbours_Å": {"Y–Rh": 2.74}, "neighbours": {"Y1": "2 Rh at 2.74 and 2.87 Å (140° apart) and 10 Y at 3.58 to 3.84 Å", "Y2": "3 Rh (1 at 2.84, 1 at 2.88 and 1 at 3.38 Å, the nearest two 99° apart) and 10 Y at 3.55 to 3.75 Å", "Rh": "8 Y (6 at 2.74 to 2.88 and 2 at 3.38 Å)"}, "lowest_mixture_of_other_formulas": [{"formula": "Y5Rh2", "space_group": "C2/c", "share_of_atoms": 0.875, "formation_energy_eV_per_atom": -0.586, "structure_is_by_analogy": true}, {"formula": "Y", "share_of_atoms": 0.125}], "energy_above_that_mixture_meV_per_atom": -7}, "measured": ["Measured: band gap 0 eV (a metal, no gap)."], "structure": {"cell": {"a": 7.149, "b": 9.6, "c": 6.356}, "sites": [["Y", "4c", 0.0391, 0.25, 0.1406], ["Y", "8d", 0.1725, 0.0652, 0.675], ["Rh", "4c", 0.3808, 0.25, 0.944]], "relaxed_in": "r²SCAN", "before_relaxation": {"source": "a guess, made by putting other elements into another crystal's structure, and relaxing or resizing it with learned potentials", "space_group": "P2_12_12_1", "cell": {"a": 6.428, "b": 7.095, "c": 9.533}, "sites": [["Y", "4a", 0.0607, 0.1857, 0.4339], ["Y", "4a", 0.0908, 0.1752, 0.0659], ["Y", "4a", 0.1115, 0.4584, 0.7516], ["Rh", "4a", 0.203, 0.8894, 0.2689]]}}, "notes_on_the_results": {"notes": ["The crystal's relaxation began in space group P2_12_12_1 with 16 atoms in the primitive cell, and ended within 0.03 Å of the higher symmetry of space group Pnma.", "Another structure of this formula, one built by analogy with a form of Y₃Co, in space group P2_12_12_1, lies 5 meV per atom above the crystal, which counts as a tie, and has nearly the same volume.", "The relaxed crystal is itself among the listed phases, one from the Materials Project, and the Materials Project or the COD lists a sample in that entry's space group, which needn't be the relaxed crystal's.", "DFT often gives a metal weak moments that the real one lacks, so this one's may not be real."]}, "run_times": {"relaxation_and_ground_state": ["The learned potential PET-MAD, first guess at the structure, which DFT may not use (16 atoms): 10 s on 4 vCPUs (AMD EPYC).", "r²SCAN single point, 2 runs (16 atoms): 11 s (96 k-points, light settings) and 43 s (24 k-points, spin-polarised) on 4 vCPUs (AMD EPYC).", "r²SCAN single point, 9 runs (16 atoms): from 16 s to 66 s (both of those: 96 k-points, spin-polarised, light settings) on 16 vCPUs, summing to 5.1 min.", "r²SCAN relaxation, 4 runs (16 atoms): from 28 s (96 k-points, 8 steps) to 98 s (96 k-points, spin-polarised, 6 steps) on 16 vCPUs, summing to 3.8 min.", "r²SCAN single point with band energies (16 atoms, 240 k-points, bands at 116 k-points, spin-polarised): 57 s on 16 vCPUs (AMD EPYC).", "Together these used 2.7 vCPU-hours."]}}